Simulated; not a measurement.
{"title": "Selective deposition: Ru(EtCp)(dmpd) [(2,4-dimethylpentadienyl)(ethylcyclopentadienyl)ruthenium] on a layer of the inhibitor Hacac [acetylacetone (enol)] on bare Cu(111)", "layer": {"each_molecule_binds_by": "Hacac → C₅H₇O₂* + ½ H₂", "molecules_in_the_full_cell": 4, "molecules_per_nm2": 2.7, "note": "The layer is taken as given here, whether or not it would form and last at a process's temperature."}, "notation": "A star marks what is bound to the surface, and an inhibitor's group is written as its formula in square brackets.", "series": [{"series": "Selective deposition: Ru(EtCp)(dmpd) [(2,4-dimethylpentadienyl)(ethylcyclopentadienyl)ruthenium] on a layer of Hacac [acetylacetone (enol)] on each surface", "what_changes": "the surface"}, {"series": "Selective deposition: each precursor on a layer of Hacac [acetylacetone (enol)] on bare Cu(111)", "what_changes": "the precursor"}, {"series": "Selective deposition: Ru(EtCp)(dmpd) [(2,4-dimethylpentadienyl)(ethylcyclopentadienyl)ruthenium] on a layer of each inhibitor on bare Cu(111)", "what_changes": "the inhibitor"}], "method": {"slab": "The slab was cut from the bulk crystal, with 4 atomic layers. The lowest 2 are held at the bulk's places. Its pattern was then repeated in a wider cell. Learned potentials proposed the layer's packing. For this record DFT relaxed all but the 54 held atoms of the slab's 164 (Cu₁₀₈C₂₀H₂₈O₈), in a periodic cell of 13.08 by 13.08 Å at 120° (1.48 nm²) that is 30 Å high. Those atoms and that height are the full layer's.", "dft": "Plane-wave PAW DFT, with a cutoff of 540 eV (around which the plane waves fade out), a 2×2 mesh of k-points shifted from Γ by 0.5 and 0.5 of a step, Gaussian smearing of 0.2 eV and a dipole correction. Each gas is one molecule in a box, at the same cutoff. Structures were converged on r²SCAN+rVV10's own forces, to 0.05 eV/Å, or at worst 0.1, unless a doubt says otherwise, by our optimiser, in which a learned potential only chooses the next point. Each energy is then a single point with a search for lower electronic states, magnetic ones included. The values in optB88-vdW and rev-vdW-DF2 are such single points on r²SCAN+rVV10's structures, and not those methods' own minima or saddles.", "search": "The structures were proposed by the potential PET-MAD (PET-MAD-S 1.6, learned from r²SCAN without spin), with D3(BJ) added. For binding, the whole precursor was dropped on the layer from up to 28 starts, and the lowest were briefly annealed with the layer. A reaction's own start counts as bound too, unless the potential's way in to it has a hump that would hinder it. A lower start behind such a hump is noted, or listed as a reaction if it binds by over 1.8 eV. Each search's energies count from the lowest, in DFT, of a few forms of the layer alone, among them any lower one that it had itself made. These reactions were searched, unless a note says otherwise: the sort that is fastest on the clean face and up to two others, at the roomiest places that the layer leaves, and the likeliest of a few sorts of attack on the inhibitor. For each, the precursor was lowered into the layer from up to 28 starts, held with its bonds half made, and annealed. The lowest structures were climbed to saddles, or scanned along those bonds. Where the top was low, the precursor was also drawn back out by stages, to look for a higher point on its way in. DFT then converged the best path's top and its products, but didn't follow the path between them. A saddle has a negative curvature in DFT along the reacting bonds, and may have soft unstable motions besides. Where none was reached, the top is a structure that springs held, without the springs' energy, which can lie above or below the true saddle. Where the way in has a top too, the values are for the one whose free energy at 500 K is estimated to be higher, and each rate takes whichever is higher by its own method and temperature. A second learned potential also annealed some of the best structures, and its structure is used where DFT found that clearly lower. A lower pose or path, or another reaction altogether, may exist.", "states": "All of these are r²SCAN+rVV10's, unless a key names another method. An atom's number is its place in the cell, and a bonded neighbour is any atom within about 1.3 times the sum of the covalent radii, which at a saddle can be a mere contact. Energies count from the surface before the step, with any arriving gas far away. The dipole is the whole cell's, and is positive where its positive end is on top. The room above a site is the mean distance to the inhibitors' nearest heavy atom from points 1.5, 3 and 4.5 Å above it, each counted up to 6 Å. Positions are those of the precursor and the atoms that hold it, with the vacuum along +z.", "rates": "Rates are by transition-state theory, from each named method's energies on r²SCAN+rVV10's structures, with a value for each temperature. The spread is the range of the methods' logarithms. rev-vdW-DF2 and optB88-vdW are close kin, so their agreement shows little. Gases are ideal, with their translation, rigid rotation, symmetry number and spin. Estimated vibrations come from a rule of ours, which turns a gas's rigid motions into soft vibrations and is fitted to calculated ones, so their prefactors are only typical ones. On 919 calculated states, most of them outside that fit, it misses the free energy's thermal part by 12% on average (about 13-fold in a rate at 280 °C), and by far more with bulky ligands, so it's shifted to match a like calculated state where there is one. For a bulky precursor that is bonded or reacting on an insulator's layer, that shift instead comes from fits of ours to how tightly its structure is held, made on about 4,000 calculated states. With each face left out in turn, they miss those states' thermal part by 5% on average (about threefold in a rate at 250 °C). They're less sure in the most crowded states, and at a top that is no saddle. On a conductor's layer the same fits are used, and are less sure, since they were made on insulators. They're corrected there by half of their mean miss on the clean face, for that precursor or else for others. Every site is taken to cover 0.2 nm², to match the calculated one, to ignore its neighbours and to trap each molecule that strikes it while it's empty. Desorption follows from that by detailed balance. “At once” marks a constant over kT/h, about 10¹³ s⁻¹, where this theory fails and no spread is given. A reaction's rate is how fast an unreacted site is converted for good, if that were its only reaction. A product can fall back until its by-product leaves, or until a further step uses it up, which is assumed to take a second. Only the time that a site spends unreacted is counted, so a rate can exceed that step's. An H atom that splits off an arriving molecule on a metal is assumed not to return. The rate includes the wait for a molecule, so it can't exceed the collisions, and methods that all reach that limit may still differ on the barrier. Tunnelling, other conformers and a weakly bound molecule's free gliding are left out, so the spread isn't the whole error. These are single steps on an ideal face, and not rates of growth."}, "known_errors": ["This method's transition states missed our check against measurements: r²SCAN+rVV10 put 18 of 19, mostly of small molecules on silicon and metals, lower against the gas than experiments do, and was off by 0.38 eV on average (76% of their mean size, or 3.7 decades in a rate at 250 °C), and rev-vdW-DF2 by 0.30 eV (59%). A second check judged r²SCAN+rVV10's mean errors by pass marks that we fixed beforehand. Its measurements are mostly of small molecules, and its desorptions mostly of weakly bound ones, near 200 K. The 55 free-energy barriers to desorption from metals were 22% off, mostly too high, which passes, but is no better than guessing one value for all (rev-vdW-DF2 was 30% off, mostly too low, and misses). Without Au and Ag r²SCAN+rVV10's error is 32%, which would miss. The 31 on bare oxides and graphite were 18% off, which passes (rev-vdW-DF2 was 29% off, and misses). The 20 prefactors of desorption were 1.5 decades off, mostly too high, which only just passes, but is no better than guessing one value for all. The 16 free-energy barriers to a first reaction on metals were 26% off, mostly too low, which misses (rev-vdW-DF2 was 26% off, mostly too low, and misses). The 14 free-energy barriers to a layer's decomposition on metals were 51% off, mostly too high, which misses, and is no better than guessing one value for all (rev-vdW-DF2 was 50% off, and misses). The worst was four times too high, in a perfect layer that left its fragments no free site, and 3 more layers gave no value. The 10 chances that a precursor reacts at a collision were 4.2 decades off, too high in 8, which misses, and is no better than guessing one value for all (rev-vdW-DF2 was 4.0 decades off, too high in 8, and misses). About half of those references are our estimates from the dose that saturates a face, whereas the calculation is for its best site. The 12 chances that H₂ or CH₄ reacts at a collision with a metal were 1.6 decades off, too high in 12, which passes (rev-vdW-DF2 was 1.0 decades off, too high in 10, and passes). The 43 full layers' densities were 27% off, which misses. On metals the outcome was right for 42 of 43 molecules that react on heating, and 18 of 27 that leave whole, which misses. Another 5 of its slowest cases hadn't ended. No rate was checked for a precursor of Mo, Ru or Hf, on a native oxide, or for any precursor on a layer.", "The layer is one packing in a small periodic cell, on an ideal slab, and a missing molecule repeats in every cell. A real layer has a range of gaps, and boundaries and dirt, and can spread aside to make room. A co-reactant can also change it, as by hydrolysing a silane's remaining ligands. So these numbers don't say whether a real film grows. No barrier in a layer has been checked against a measurement.", "Forty cases on layers were searched again, from another seed and with twice the effort. In r²SCAN+rVV10, 76 bound states moved by 0.06 eV on average (5% of the binding), and three were lower by 0.2 to 0.9 eV. 126 reactions' tops moved by 0.15 eV (13% of their mean distance from the gas's level): 12 were lower by 0.2 to 1.3 eV, and 14 higher by 0.2 to 1.0. So the fastest rate at 250 °C moved over a hundredfold on 17 of 75 faces. Both searches share their potentials and their rules for sites, and can miss the same path.", "Outside the rates, energies are electronic ones, extrapolated to no smearing, with no zero-point, thermal or entropy terms and no spin–orbit coupling. They hold for this slab and coverage, and the slab's size wasn't varied for this case.", "These are calculated steps on ideal slabs, and no forecast of whether or where a film grows, even where the methods agree. A rule that we built on such steps called 22 of 50 published cases of selective deposition rightly (44%), where always saying “no selectivity” gets 25."], "on_the_full_layer": {"the_layer_alone": {"room_above_the_roomiest_site_Å": 2.5, "work_function_eV": 3.07, "dipole_e_Å": 1.56}, "binding": {"value": {"quantity": "adsorption energy of the whole precursor, which is negative where it binds", "eV": {"r²SCAN+rVV10": -0.72, "optB88-vdW": -0.81, "rev-vdW-DF2": -0.56}, "agreement": "The slab's 3 methods with dispersion agree on the sign, and span 0.25 eV, or 35% of r²SCAN+rVV10's value."}, "held_by": "no bond or hydrogen bond, going by distances", "shortest_distances_Å": {"its H to an inhibitor's H": 2.22}, "height_of_its_Ru_above_the_undisturbed_layer's_highest_heavy_atom_Å": 3.0, "bader_charge_of_the_bound_molecule_e": 0.01}, "reactions": [{"sort": "scission of one of its C–H bonds", "equation": "Ru(EtCp)(dmpd) → C₁₄H₁₉Ru* + H*, by C–H scission", "outcome": "DFT converged a saddle.", "doubts": ["Some of these results are doubtful; see the notes after them."], "values": [{"quantity": "energy of the saddle, from the layer and the gas apart", "eV": {"r²SCAN+rVV10": 1.5, "optB88-vdW": 1.54, "rev-vdW-DF2": 1.84}, "agreement": "The slab's 3 methods with dispersion agree on the sign, and span 0.34 eV, or 23% of r²SCAN+rVV10's value."}, {"quantity": "barrier, from the bound precursor to the saddle", "eV": {"r²SCAN+rVV10": 2.22, "optB88-vdW": 2.35, "rev-vdW-DF2": 2.41}, "agreement": "The slab's 3 methods with dispersion span 0.19 eV, or 9% of r²SCAN+rVV10's value."}, {"quantity": "that top less the same reaction's on the clean face, each from its own reactants apart, in its own cell and at its own best site, which needn't be the same one", "eV": {"r²SCAN+rVV10": 1.57, "optB88-vdW": 1.35, "rev-vdW-DF2": 1.51}, "agreement": "The slab's 3 methods with dispersion agree on the sign, and span 0.22 eV, or 14% of r²SCAN+rVV10's value."}, {"quantity": "reaction energy with all the products on the surface, from the layer and the gas apart", "eV": {"r²SCAN+rVV10": 0.62, "optB88-vdW": 0.78, "rev-vdW-DF2": 1.1}, "agreement": "The slab's 3 methods with dispersion agree on the sign, and span 0.48 eV, or 77% of r²SCAN+rVV10's value."}], "states": [{"state": "the reaction's top", "energy_eV": 1.5, "lengths_Å": {"C171–H180": 1.76, "H180–Cu97": 1.58, "C171–Cu97": 2.08}, "height_of_its_Ru_above_the_undisturbed_layer's_highest_heavy_atom_Å": 1.2, "bonded_neighbours_Å": {"Cu97": "H180 1.58, C171 2.08, Cu98 2.50, Cu93 2.50, Cu96 2.51, Cu101 2.53, Cu92 2.53, Cu102 2.56", "C171": "C172 1.43, C170 1.44, Cu97 2.08, Ru165 2.39", "H180": "Cu97 1.58"}, "bader_charges_e": {"Cu97": 0.19, "C171": -0.24, "H180": -0.07}, "work_function_eV": 2.98, "dipole_e_Å": 1.63}, {"state": "the products on the surface", "energy_eV": 0.62, "lengths_Å": {"C171–H180": 3.11, "H180–Cu97": 1.75, "C171–Cu97": 2.0}, "height_of_its_Ru_above_the_undisturbed_layer's_highest_heavy_atom_Å": 0.5, "bonded_neighbours_Å": {"Cu97": "H180 1.75, C171 2.00, Cu93 2.48, Cu101 2.50, Cu98 2.51, Cu96 2.53, Cu102 2.57, Cu92 2.58", "C171": "C172 1.45, C170 1.46, Cu97 2.00, Cu93 2.25, Ru165 2.27", "H180": "Cu96 1.70, Cu101 1.70, Cu97 1.75"}, "bader_charges_e": {"Cu97": 0.28, "C171": -0.39, "H180": -0.3}, "work_function_eV": 3.01, "dipole_e_Å": 1.59}], "positions_Å": {"the reaction's top": "Cu97 7.27 0.01 12.59; Ru165 7.33 -0.78 16.88; C166 9.16 0.21 16.35; C167 8.15 1.20 16.59; C168 8.21 2.25 17.66; C169 6.87 2.71 18.20; C170 7.16 1.04 15.55; C171 7.57 0.01 14.64; C172 8.76 -0.55 15.20; H173 10.06 0.08 16.93; H174 8.83 1.86 18.48; H175 8.75 3.12 17.28; H176 6.36 1.90 18.72; H177 6.21 3.04 17.39; H178 6.99 3.54 18.89; H179 6.31 1.69 15.41; H180 6.68 -1.07 13.59; H181 9.30 -1.38 14.75; C182 8.15 -2.50 17.91; C183 7.82 -1.48 18.86; C184 8.89 -0.89 19.75; C185 6.52 -0.90 18.92; C186 5.47 -1.08 17.97; C187 4.31 -0.13 18.03; C188 5.59 -2.08 16.96; H189 9.22 -2.69 17.82; H190 7.55 -3.39 17.82; H191 8.66 0.13 20.05; H192 9.86 -0.90 19.25; H193 8.98 -1.50 20.65; H194 6.40 -0.07 19.61; H195 4.56 0.80 18.54; H196 3.47 -0.60 18.57; H197 3.95 0.11 17.03; H198 5.85 -3.09 17.23; H199 4.88 -2.03 16.14"}, "notes_on_the_results": {"doubts": ["Its saddle wasn't followed down to the reactants and the products.", "The search moved inhibitors by up to 3.6 Å across the face, and the energies include that. No barrier to those moves was calculated, so the layer may block more than this shows."]}}, {"sort": "scission of its Ru–EtCp bond", "equation": "Ru(EtCp)(dmpd) → Ru(dmpd)* + EtCp*", "outcome": "Its products didn't keep their bonds as DFT relaxed them."}, {"sort": "an attack at the O that anchors the inhibitor, with a ligand going to the face's Cu", "equation": "[C₅H₇O₂]* + Ru(EtCp)(dmpd) → dmpd* + [C₅H₇O₂]Ru(EtCp)*", "outcome": "Its products didn't keep their bonds as DFT relaxed them."}], "not_searched": ["The clean face's reaction Ru(EtCp)(dmpd) → Ru(EtCp)* + dmpd* wasn't searched here."], "rates": {"celsius": [150, 250, 350], "gas_pressure_Pa": 10, "log10_collisions_with_a_site_per_second": [4.2, 4.1, 4.1], "the_whole_molecule": {"vibrations": "estimated", "entropy_of_adsorption_J_per_mol_K_at_250_C_and_1_bar": -210, "desorption": {"log10_prefactor_per_second_at_250_C": 18.9, "arrhenius_activation_energy_eV_at_250_C": {"r²SCAN+rVV10": 0.61, "optB88-vdW": 0.7}, "log10_rate_constant_per_second": {"r²SCAN+rVV10": [11.6, 13.0, "at once"], "rev-vdW-DF2": ["at once", "at once", "at once"], "optB88-vdW": [10.6, 12.2, "at once"]}}, "log10_share_of_sites_taken_if_it_did_not_react": {"r²SCAN+rVV10": [-7.4, -8.9, -9.8], "rev-vdW-DF2": [-9.4, -10.4, -11.2], "optB88-vdW": [-6.4, -8.1, -9.2], "spread": [3.0, 2.3, 2.0]}}, "reactions": [{"equation": "Ru(EtCp)(dmpd) → C₁₄H₁₉Ru* + H*, by C–H scission", "note": "By r²SCAN+rVV10 at 150 °C its H could return within a second, so its rate holds only if that H is carried off.", "vibrations": "estimated", "over_its_transition_state_from_the_bound_molecule": {"log10_prefactor_per_second_at_250_C": 12.5, "arrhenius_activation_energy_eV_at_250_C": {"r²SCAN+rVV10": 2.05, "rev-vdW-DF2": 2.24, "optB88-vdW": 2.18}, "log10_rate_constant_per_second": {"r²SCAN+rVV10": [-12.0, -7.3, -4.1], "rev-vdW-DF2": [-14.1, -9.1, -5.6], "optB88-vdW": [-13.4, -8.5, -5.1], "spread": [2.1, 1.8, 1.5]}}, "log10_reverse_rate_constant_per_second": {"r²SCAN+rVV10": [2.6, 4.5, 5.8], "rev-vdW-DF2": [4.1, 5.7, 6.8], "optB88-vdW": [3.9, 5.6, 6.7], "spread": [1.5, 1.2, 1.0]}, "log10_chance_that_a_colliding_molecule_reacts_before_it_leaves": {"r²SCAN+rVV10": [-23.5, -20.3, -18.0], "rev-vdW-DF2": [-27.7, -23.6, -20.9], "optB88-vdW": [-24.0, -20.7, -18.4], "spread": [4.2, 3.3, 2.9]}, "log10_rate_per_site_per_second": {"r²SCAN+rVV10": [-19.4, -16.2, -14.0], "rev-vdW-DF2": [-23.5, -19.5, -16.8], "optB88-vdW": [-19.9, -16.6, -14.3], "spread": [4.1, 3.3, 2.8]}}]}}, "on_the_layer_with_one_molecule_missing": {"the_layer_alone": {"room_above_the_roomiest_site_Å": 4.1, "work_function_eV": 3.22, "dipole_e_Å": 1.43}, "binding": {"value": {"quantity": "adsorption energy of the whole precursor, which is negative where it binds", "eV": {"r²SCAN+rVV10": -1.15, "optB88-vdW": -1.31, "rev-vdW-DF2": -0.93}, "agreement": "The slab's 3 methods with dispersion agree on the sign, and span 0.38 eV, or 33% of r²SCAN+rVV10's value."}, "held_by": "no bond or hydrogen bond, going by distances", "shortest_distances_Å": {"its H to the face's Cu": 2.44}, "height_of_its_Ru_above_the_undisturbed_layer's_highest_heavy_atom_Å": 1.2, "bader_charge_of_the_bound_molecule_e": -0.03}, "reactions": [{"sort": "scission of one of its C–H bonds", "equation": "Ru(EtCp)(dmpd) → C₁₄H₁₉Ru* + H*, by C–H scission", "outcome": "DFT converged a saddle, which in the learned potential leads from the whole precursor to the products.", "doubts": ["Some of these results are doubtful; see the notes after them."], "values": [{"quantity": "energy of the saddle, from the layer and the gas apart", "eV": {"r²SCAN+rVV10": 0.39, "optB88-vdW": 0.48, "rev-vdW-DF2": 0.78}, "agreement": "The slab's 3 methods with dispersion agree on the sign, and span 0.39 eV, or 100% of r²SCAN+rVV10's value."}, {"quantity": "barrier, from the bound precursor to the saddle", "eV": {"r²SCAN+rVV10": 1.54, "optB88-vdW": 1.79, "rev-vdW-DF2": 1.71}, "agreement": "The slab's 3 methods with dispersion span 0.25 eV, or 16% of r²SCAN+rVV10's value."}, {"quantity": "that top less the same reaction's on the clean face, each from its own reactants apart, in its own cell and at its own best site, which needn't be the same one", "eV": {"r²SCAN+rVV10": 0.46, "optB88-vdW": 0.3, "rev-vdW-DF2": 0.44}, "agreement": "The slab's 3 methods with dispersion agree on the sign, and span 0.16 eV, or 35% of r²SCAN+rVV10's value."}, {"quantity": "reaction energy with all the products on the surface, from the layer and the gas apart", "eV": {"r²SCAN+rVV10": -0.57, "optB88-vdW": -0.33, "rev-vdW-DF2": -0.01}, "agreement": "The slab's 3 methods with dispersion agree on the sign, and span 0.56 eV, or 98% of r²SCAN+rVV10's value."}], "states": [{"state": "the reaction's top", "energy_eV": 0.39, "lengths_Å": {"C152–H159": 1.6, "H159–Cu104": 1.65, "C152–Cu104": 2.05}, "height_of_its_Ru_above_the_undisturbed_layer's_highest_heavy_atom_Å": 0.1, "bonded_neighbours_Å": {"Cu104": "H159 1.65, C152 2.05, 9 Cu at 2.49 to 2.77", "C152": "C158 1.44, C153 1.45, Cu104 2.05, Ru151 2.22", "H159": "Cu104 1.65, Cu100 1.84"}, "bader_charges_e": {"Cu104": 0.21, "C152": -0.3, "H159": -0.08}, "work_function_eV": 2.81, "dipole_e_Å": 1.78}, {"state": "the products on the surface", "energy_eV": -0.57, "lengths_Å": {"C152–H159": 2.98, "H159–Cu104": 1.73, "C152–Cu104": 2.18}, "height_of_its_Ru_above_the_undisturbed_layer's_highest_heavy_atom_Å": -0.2, "bonded_neighbours_Å": {"Cu104": "H159 1.73, C152 2.18, 9 Cu at 2.43 to 2.72", "C152": "C158 1.46, C153 1.47, Cu85 2.06, Cu104 2.18, Ru151 2.25", "H159": "Cu101 1.68, Cu104 1.73, Cu100 1.73"}, "bader_charges_e": {"Cu104": 0.22, "C152": -0.39, "H159": -0.31}, "work_function_eV": 2.96, "dipole_e_Å": 1.64}], "positions_Å": {"the reaction's top": "Cu100 -1.42 7.52 12.10; Cu104 0.76 6.30 12.44; Ru151 2.07 5.64 15.78; C152 0.36 5.98 14.42; C153 0.27 6.88 15.56; C154 0.17 8.37 15.52; C155 -0.05 8.99 16.89; C156 0.13 6.08 16.75; C157 0.12 4.71 16.38; C158 0.26 4.65 14.97; H159 -0.68 6.30 13.25; H160 1.07 8.79 15.04; H161 -0.65 8.64 14.84; H162 0.71 8.67 17.60; H163 -1.03 8.70 17.30; H164 -0.02 10.08 16.85; H165 0.03 6.46 17.75; H166 0.03 3.87 17.05; H167 0.29 3.75 14.38; C168 3.64 6.99 15.16; C169 3.63 6.92 16.59; C170 3.44 8.16 17.41; C171 3.69 5.66 17.26; C172 3.60 4.37 16.66; C173 3.35 3.19 17.56; C174 3.61 4.22 15.24; H175 3.36 7.95 14.74; H176 4.39 6.49 14.56; H177 2.86 8.89 16.84; H178 4.41 8.62 17.62; H179 2.94 7.96 18.36; H180 3.56 5.69 18.34; H181 2.85 3.48 18.48; H182 4.31 2.72 17.82; H183 2.75 2.44 17.05; H184 4.37 4.68 14.61; H185 3.31 3.24 14.87"}, "notes_on_the_results": {"doubts": ["The search moved inhibitors by up to 4.1 Å across the face, and the energies include that. No barrier to those moves was calculated, so the layer may block more than this shows."]}}, {"sort": "scission of its Ru–EtCp bond", "equation": "Ru(EtCp)(dmpd) → Ru(dmpd)* + EtCp*", "outcome": "Its products didn't keep their bonds as DFT relaxed them."}, {"sort": "an attack at the O that anchors the inhibitor, with a ligand going to the face's Cu", "equation": "[C₅H₇O₂]* + Ru(EtCp)(dmpd) → dmpd* + [C₅H₇O₂]Ru(EtCp)*", "outcome": "Its products didn't keep their bonds as DFT relaxed them."}], "not_searched": ["The clean face's reaction Ru(EtCp)(dmpd) → Ru(EtCp)* + dmpd* wasn't searched here."], "rates": {"celsius": [150, 250, 350], "gas_pressure_Pa": 10, "log10_collisions_with_a_site_per_second": [4.2, 4.1, 4.1], "the_whole_molecule": {"vibrations": "estimated", "entropy_of_adsorption_J_per_mol_K_at_250_C_and_1_bar": -210, "desorption": {"log10_prefactor_per_second_at_250_C": 18.9, "arrhenius_activation_energy_eV_at_250_C": {"r²SCAN+rVV10": 1.03, "rev-vdW-DF2": 0.82, "optB88-vdW": 1.19}, "log10_rate_constant_per_second": {"r²SCAN+rVV10": [6.5, 8.9, 10.5], "rev-vdW-DF2": [9.1, 11.0, 12.3], "optB88-vdW": [4.7, 7.4, 9.2], "spread": [4.4, 3.6, 3.1]}}, "log10_share_of_sites_taken_if_it_did_not_react": {"r²SCAN+rVV10": [-2.4, -4.8, -6.4], "rev-vdW-DF2": [-4.9, -6.9, -8.2], "optB88-vdW": [-0.6, -3.3, -5.1], "spread": [4.3, 3.6, 3.1]}}, "reactions": [{"equation": "Ru(EtCp)(dmpd) → C₁₄H₁₉Ru* + H*, by C–H scission", "note": "By r²SCAN+rVV10 at 150 °C its H could return within a second, so its rate holds only if that H is carried off.", "vibrations": "estimated", "over_its_transition_state_from_the_bound_molecule": {"log10_prefactor_per_second_at_250_C": 12.9, "arrhenius_activation_energy_eV_at_250_C": {"r²SCAN+rVV10": 1.36, "rev-vdW-DF2": 1.53, "optB88-vdW": 1.62}, "log10_rate_constant_per_second": {"r²SCAN+rVV10": [-3.4, -0.3, 1.8], "rev-vdW-DF2": [-5.4, -1.9, 0.5], "optB88-vdW": [-6.4, -2.7, -0.2], "spread": [3.0, 2.4, 2.0]}}, "log10_reverse_rate_constant_per_second": {"r²SCAN+rVV10": [2.2, 4.3, 5.8], "rev-vdW-DF2": [4.2, 5.9, 7.1], "optB88-vdW": [4.0, 5.7, 6.9], "spread": [2.0, 1.6, 1.3]}, "log10_chance_that_a_colliding_molecule_reacts_before_it_leaves": {"r²SCAN+rVV10": [-9.9, -9.2, -8.7], "rev-vdW-DF2": [-14.5, -12.9, -11.8], "optB88-vdW": [-11.0, -10.1, -9.4], "spread": [4.6, 3.7, 3.1]}, "log10_rate_per_site_per_second": {"r²SCAN+rVV10": [-5.7, -5.1, -4.6], "rev-vdW-DF2": [-10.4, -8.8, -7.7], "optB88-vdW": [-7.0, -6.0, -5.3], "spread": [4.7, 3.7, 3.1]}}]}}, "run_times": ["annealing of the layer with the learned potential PET-MAD and D3(BJ), 2 runs (150 to 164 atoms): 570 to 746 s each on 16 vCPUs (AMD EPYC).", "search for the precursor's poses on the layer with the learned potential PET-MAD and D3(BJ), 2 runs (185 to 199 atoms): 1,184 to 1,506 s each on 16 vCPUs (AMD EPYC).", "search for the precursor's reaction in the layer with the learned potential PET-MAD and D3(BJ), 6 runs (185 to 199 atoms): 3,302 to 4,009 s each on 16 vCPUs (AMD EPYC, Intel Xeon).", "r²SCAN+rVV10 relaxation of a molecule in the DFT code, with the learned potential PET-MAD choosing the steps (35 atoms): 44 s on 16 vCPUs (AMD EPYC).", "r²SCAN+rVV10 single point of a molecule in the DFT code, with a search for lower electronic states (35 atoms): 50 s on 16 vCPUs (AMD EPYC).", "r²SCAN+rVV10 relaxation, with the learned potential PET-MAD choosing the steps, 17 runs (150 to 199 atoms): 105 to 3,140 s each on 16 vCPUs (AMD EPYC, Intel Xeon).", "anneals by molecular dynamics, and relaxations with a learned potential, and not DFT, 6 runs (185 to 199 atoms): 170 to 245 s each on one shared H100.", "r²SCAN+rVV10 single point, with a search for lower electronic states, 8 runs (150 to 199 atoms): 1,118 to 5,898 s each on 16 vCPUs (AMD EPYC, Intel Xeon).", "r²SCAN+rVV10 search for a saddle in the DFT code, with the learned potential PET-MAD choosing the steps, 4 runs (185 to 199 atoms): 579 to 1,753 s each on 16 vCPUs (AMD EPYC, Intel Xeon).", "rev-vdW-DF2 single point, with a search for lower electronic states, 7 runs (150 to 199 atoms): 520 to 2,739 s each on 16 vCPUs (AMD EPYC, Intel Xeon).", "optB88-vdW single point, with a search for lower electronic states, 8 runs (150 to 199 atoms): 506 to 2,879 s each on 16 vCPUs (AMD EPYC, Intel Xeon).", "rev-vdW-DF2 single point of a molecule in the DFT code, with a search for lower electronic states (35 atoms): 26 s on 16 vCPUs (AMD EPYC).", "optB88-vdW single point of a molecule in the DFT code, with a search for lower electronic states (35 atoms): 31 s on 16 vCPUs (AMD EPYC).", "a run of the DFT code that needed more memory (199 atoms): 1,756 s on 16 vCPUs (Intel Xeon).", "rev-vdW-DF2 single point, with a search for lower electronic states (199 atoms): 565 s on 32 vCPUs (AMD EPYC)."]}